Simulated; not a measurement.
{"formula": "ErS2", "space_group": "P2_1/c", "property": "large polarons", "method": {"name": "r²SCAN, by Fröhlich's model and Feynman's solution of it, from the band masses, the Born charges and the vibrations at Γ", "program": "our DFT code", "known_error": "In our tests on six simple semiconductors and halides, the electrons' coupling lay within 20% of the value that follows from measurements in five (listed by Devreese, arXiv:cond-mat/0004497) and was half of it in CuCl (whose measured phonon we took from memory), and holes, edges of d or f bands and compounds of Pb, Bi or Po weren't tested; none of those tests used our PAW files with 4f in the core."}, "notes": ["With 4f held in the core, the band edges are those of the other electrons, and the real crystal may have a 4f level between them.", "Masses are in electron masses, at the polar phonons' energy from each band edge, and α is the Fröhlich coupling. The model leaves out short-range forces, which can trap a carrier whatever its α.", "Here k is in the reciprocal vectors of the cell that is given.", "The remaining notes are on the crystal's structure and ground state.", "A real form can lie above another if it is made at high pressure or temperature. DFT can also misrank two forms, as r²SCAN puts rutile above anatase, and hcp Co above bcc.", "Er is calculated as trivalent, with its 4f electrons held in the core, so their moment and levels are left out. Its PAW file is pslibrary's, regenerated with an added f projector that was set by agreement with VASP."], "caution": "Some of these results are doubtful; see the notes after them.", "structure": {"cell": {"a": 7.81, "b": 3.86, "c": 7.78, "beta": 90.14}, "sites": [["Er", "4e", 0.2251, 0.2115, 0.3707], ["S", "4e", 0.1308, 0.7379, 0.1257], ["S", "4e", 0.4964, 0.6629, 0.3883]], "relaxed_in": "r²SCAN", "starting_structure": "a calculated one from the Materials Project"}, "values": {"electron_frohlich_coupling": 0.869, "electron_polaron_binding_meV": 27, "electron_polaron_mass_m_e": 0.43, "hole_frohlich_coupling": 1.2, "hole_polaron_binding_meV": 38, "hole_polaron_mass_m_e": 0.47, "mean_longitudinal_polar_phonon_meV": 30}, "ground_state": {"method": "r²SCAN", "program": "our DFT code", "energy_above_hull_meV_per_atom": 29, "magnetic_order_without_4f_moments": "none"}, "notes_on_the_results": {"notes": ["ε∞ is 8.90 and ε₀ is 21.5, and 1/ε∞ − 1/ε₀, as a mean over directions, is 0.0664. The longitudinal polar modes that screen most lie between 22 and 37 meV.", "Electrons, at Γ: the conductivity mass is 0.37, and α uses ⟨√m⟩² = 0.37. Summed over the polar modes, α is 0.87, and with a mean phonon of 31 meV the length √(ħ/2mω) is 18.3 Å. The polaron is bound by 26.8 meV, and its mass is 0.43.", "Holes, at the zone-boundary point k = (0.5, 0.5, −0.5): the conductivity mass is 0.35, and α uses ⟨√m⟩² = 0.68, over 2 bands. Summed over the polar modes, α is 1.20, and with a mean phonon of 31 meV the length √(ħ/2mω) is 13.5 Å. The polaron is bound by 37.6 meV, and its mass is 0.47. With the band's anisotropy, the coupling adds to the polaron's mass, to first order, as α = 1.69 would in a round band. By direction and band, the masses run from about 0.12 to 22 or more, so one mass stands for them only roughly. The band is no ellipsoid, and by a rough estimate its warping could change the polaron's mass by a tenth to a fifth. At 0.40 Å⁻¹ from this edge the band is still within 0.03 eV of it, so these carriers' values are rough.", "Each band within 0.12 eV of an edge is calculated out to 0.4 Å⁻¹ from it, and interpolated smoothly between the calculated directions. The conductivity mass is from the carriers' mean squared speed in those bands, by Boltzmann's weights. Their kT is set to two fifths of the phonons' energy, so that a parabolic band's current would be carried at that energy.", "For the coupling and the range of masses, a band is taken as a parabola in each direction, which understates α and the polaron's mass where it flattens further out. Where it doesn't reach the phonons' energy, the parabola is fitted where it comes nearest to that, and is rough. In the coupling, a split-off band counts by its Boltzmann factor at 300 K, or is left out if it's over 0.04 eV away and flat in some direction. A polaron's mass is the conductivity mass times the factor that Feynman's whole solution gives for the ellipsoid that best fits its band.", "With so narrow a calculated gap, ε∞ and a light band's mass can be far off, and the polarons' values with them.", "The remaining notes are on the crystal's structure and ground state.", "Another structure of this formula, one from OQMD in space group C2/m, lies 21 meV per atom below the crystal.", "At its size, the gap in r²SCAN is typically 20 to 40% too narrow, by our tests, and can be under half the real one."]}, "run_times": {"this_property": ["Our DFT code, r²SCAN DFPT Γ-point phonons, permittivity and Born charges with their ground state (12 atoms, 72 k-points, 96-point k-mesh for the field's response in a reduced basis, 960-point k-mesh for the sum of the electric susceptibility): 3.5 min on 16 vCPUs (AMD EPYC).", "Our DFT code, r²SCAN single point with band energies, 2 runs (12 atoms, 90 k-points, bands at 105 k-points): 8 to 11 s each on 16 vCPUs (AMD EPYC).", "Our DFT code, r²SCAN single point with band energies (12 atoms, 90 k-points, bands at 169 k-points): 15 s on 16 vCPUs (Intel Xeon).", "Together these used 65 vCPU-minutes."]}}